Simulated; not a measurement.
{"formula": "ZnRuO4", "space_group": "P2/c", "property": "barrier to an ion's migration", "of": {"ion": "Zn", "charge": 2, "mechanism": "interstitial", "path": "the easiest that leads in all three directions"}, "method": {"name": "r²SCAN in a supercell, on paths from nudged elastic bands in the learned potential PET-OMat", "program": "The DFT code, with UPET 0.3.1 and ASE 3.30 for the paths", "known_error": "For insulators' own interstitials we have compared only four barriers with measurements, and plain r²SCAN was 0.2 to 0.4 eV too low for F in three fluorites, and 0.06 for Ag in AgBr; the highest of those barriers is about 1.0 eV; none of those tests was on a magnet."}, "notes": ["The barrier is the least energy, above the lowest form of one isolated interstitial, at which the hops that were found join into one network in three directions. The energy to make the interstitial, its binding to other defects, and zero-point motion are left out.", "The potential's own figures, the hops' lengths and the size corrections come from structures that the learned potential PET-OMat relaxed and DFT didn't. The potential was trained on PBE, and has no notion of charge.", "Each energy has its own size correction, for the strain between the defect and its periodic copies, which the potential finds in a cell of 288 atoms.", "The limiting hop is that of DFT's path, and needn't be the one that sets the potential's own barrier.", "The search follows a limited number of forms and hops, and can miss a lower path.", "Fixed settings of the search for hops, unless a run says otherwise: BFGS relaxes the defect's forms to 0.015 eV/Å or for 150 steps, whichever comes first. Each hop is first relaxed halfway along, in up to 5 of the roomiest ways past the atoms in between. Only hops that may bear on a barrier, and a few more, get a band, by one of those ways. Another way gets one only if its middle lies below that band's top, so a lower way can be missed. A band starts with 5 to 9 images between its ends, and has springs of 1 eV/Å² and the improved tangent. FIRE moves it to 0.3 eV/Å or for 25 steps, and then, with its top image climbing and looser limits for the others, to 0.04 eV/Å or for 80 steps. A band that passes a resting place is split there. A top image that hasn't settled is then moved on its own, by BFGS. A hop is given up if its ends relax to other places, if over 0.12 eV/Å is left on its top image, or if an atom jumps over 2.2 Å between images. In a larger cell BFGS relaxes each form and saddle to 0.01 eV/Å or for 110 steps, with a saddle kept from moving along its unstable mode, or along its band if none is found. It counts as lost there if its fastest atom's distance to one of its 4 nearest neighbours changes by over 0.3 Å. Any band still running 120 minutes into the search is stopped, and so is any relaxation at 180 minutes.", "Fixed settings of the denser bands in PET-OMat: up to 12 hops that still have no saddle, and may decide the easiest path or the barrier that was asked for, get such bands from two starts, and keep the lower. Those have 7 to 35 images between their ends, whatever number the run has set, and springs of 5 eV/Å². FIRE moves them whole for up to 250 steps, and only then do their top images climb, by BFGS. They are given up 220 minutes into the search, and in this potential the search's other two limits on time are 180 minutes longer than usual.", "Fixed settings of DFT's correction of a hop: it takes up to 10 quasi-Newton steps, which start from the potential's force constants and move no atom over 0.2 Å. They end once the next is predicted to change the energy by under 0.02 eV, or 0.06 after the last that is allowed, and that change is added. A saddle whose first forces reach 0.15 eV/Å (rms) is also tested by a step off it, if any step is left.", "The remaining notes are on the crystal's structure and ground state.", "r²SCAN can choose the wrong magnetic order, or give one to a crystal that really has none."], "caution": "Some of these results are doubtful; see the notes after them.", "structure": {"cell": {"a": 4.575, "b": 5.546, "c": 5.027, "beta": 92.31}, "sites": [["Zn", "2e", 0, 0.1709, 0.25], ["Ru", "2f", 0.5, 0.6625, 0.25], ["O", "4g", 0.2374, 0.1314, 0.6033], ["O", "4g", 0.2838, 0.3869, 0.0706]], "relaxed_in": "r²SCAN", "starting_structure": "a calculated one from the Open Quantum Materials Database"}, "values": {"barrier_in_all_three_directions_eV": 1.23, "hops_calculated_in_DFT": [{"between": "form A and form B", "atoms_move_by_Å": [2.39, 2.31], "saddle_above_the_lowest_form_eV": 1.09}, {"between": "form A and form A", "length_Å": 2.79, "direction": "in the bc plane", "saddle_above_the_lowest_form_eV": 1.2}, {"between": "form B and form B", "length_Å": 2.75, "direction": "in the bc plane", "saddle_above_the_lowest_form_eV": 1.23}], "neighbours_of_the_moving_ion": {"at_the_limiting_saddle": "2 O at 1.79 Å, 2 more O at 2.20 Å and 2 Zn at 2.53 Å", "nearest_other_atom_there": "O at 2.57 Å", "nearest_O_there_had_they_not_moved": "1.47 Å"}, "size_correction_in_the_barrier_eV": -0.03, "by_the_learned_potential_alone": {"barrier_in_all_three_directions_eV": 1.39, "energies_along_the_limiting_hop_without_size_correction_eV": [0.58, 0.82, 1.21, 1.36, 1.23, 0.84, 0.58], "limiting_hop_bows_by_Å": 0.0}}, "ground_state": {"method": "r²SCAN", "program": "dft", "energy_above_hull_meV_per_atom": 45, "magnetic_order": "antiferromagnetic"}, "notes_on_the_results": {"notes": ["The supercell has 96 atoms and repeats every 10.7 Å, with the crystal's lattice held. The interstitial is made by adding Zn²⁺, against a uniform background charge, so no polaron goes with it. The crystal's gap is too narrow to tell whether the interstitial keeps that charge, or passes some of it to the bands.", "As the potential relaxes it, without DFT, the interstitial can rest in several forms. Form A is at (0.50, 0.11, 0.25), with 6 O at 1.99 to 2.10 Å, 4 Ru at 2.70 to 3.10 Å and 2 Zn at 2.57 Å. Form B, which is 0.55 eV higher, is at (0.00, 0.60, 0.25), with 6 O at 2.05 Å, 2 Ru at 2.55 Å and 3 Zn at 2.63 to 2.90 Å.", "The supercell's net moment is 0.3 μB with the interstitial at rest, and 0.0 at the saddle. Each was started from one pattern of spins, and other states of the spins or orbitals, which weren't searched, could shift the barrier.", "On the potential's interstitial and saddle, r²SCAN found forces of 0.26 eV/Å (rms). Relaxing them in r²SCAN moved atoms by up to 0.08 Å. That took 1 step for the interstitial and 1 step for the saddle.", "Of 21 candidate hops, the potential has a finished band for 14. The search dropped 3 of the 21 beforehand, for lying over about 5 eV halfway or for sliding to another resting place. With no correction for the cell's size, it has the limiting hop's top at 1.36 eV. The lowest hops that this calculation left to the potential are one from form A to form A, in which 2 atoms move together, by 2.32 and 2.31 Å, with its top at 0.60 eV; one from form A to form B, in which 2 atoms move together, by 2.81 and 2.31 Å, at 1.69 eV. Those with no finished band include one from form B to form B, in which 2 atoms move, by 3.16 and 2.81 Å, whose roughly relaxed middle lies at 1.74 eV.", "The easiest path, which crosses the crystal along a, takes 0.55 eV, by a calculation that rests partly on structures which only the potential relaxed.", "To the potential this lattice is squeezed, with a mean pressure of 4.8 GPa, which can shift its own values. PET-OMat takes no spins as input, and learned mostly from parallel ones.", "In the supercell the potential has 0.60 eV for the saddle that limits its own easiest path, and on the same structures, with no atom moved, a second potential, MACE-MPA-0, has 0.63 eV.", "The remaining notes are on the crystal's structure and ground state.", "In its magnetic order, a distortion strains the crystal by up to 0.2% and shifts atoms by up to 0.01 Å, which is averaged out in the structure that is given.", "Without a U, the gap in r²SCAN of a compound with moments on an open d shell can be several times too narrow.", "The ground state leaves out spin–orbit coupling, which is strong on Ru, and can change or remove the moments, and with them the order and any gap."]}, "run_times": {"this_property": ["The learned potential PET-OMat, relaxations and nudged elastic bands for an interstitial's hops, then single points of the smaller cell in MACE-MPA-0 (97 atoms, at least 14 paths, minima and saddles relaxed again with 289 atoms): 1.8 h on 16 vCPUs (AMD EPYC).", "The learned potential PET-OMat, finite-difference Hessian to precondition DFT's steps, 4 runs (97 atoms): 62 to 82 s each on 4 vCPUs, summing to 5.0 min.", "r²SCAN single point, 13 runs (97 atoms, 4 k-points, spin-polarised, charged cell): 24 to 34 s each on 16 vCPUs (AMD EPYC), summing to 6.4 min.", "Together these used 31 vCPU-hours."]}}